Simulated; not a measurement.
{"formula": "BaCuScTe2Se", "space_group": "Cmcm", "property": "point defect", "of": {"defect": "Ba vacancy"}, "method": {"name": "r²SCAN+rVV10 supercell at one k-point, searched from several starting structures in PBEsol, corrected for its size, and set against HSE06's band edges", "program": "VASP 6.6.1, with our DFT code for the band edges and the permittivity, and pydefect 0.10.1 for the correction"}, "notes": ["Charges from +2 to −2 were calculated, in a supercell of 48 atoms whose images lie 9.6 Å apart. There, at one mean-value k-point, away from Γ, VASP relaxed 23 defect structures with PBEsol, and then, with r²SCAN+rVV10, the best at each charge that the defect held. A relaxation stops, often at its first step in the second functional, once it is predicted to gain under 4 meV more in the first or 8 meV in the second, and that gain is counted. One that runs out of steps may have up to 50 meV left. The size correction (after Kumagai and Oba) uses a static permittivity of 15 to 25 by axis.", "At a charge of 0 or above, the vacancy's holes can bond the anions around it in many ways. So further starting structures brought those anions together, or moved one towards the empty site. The most promising new structures, if any, were also relaxed in r²SCAN+rVV10, and count where it finds them clearly lower. A still lower one isn't ruled out.", "Only the nearest neighbours are listed, so longer bonds may be left out.", "The remaining notes are on the crystal's structure and ground state.", "r²SCAN+rVV10 puts Cu's and Ag's filled d levels too high, so such a compound's gap is typically 0.6 to 1.1 eV too narrow, and can close.", "With spin–orbit coupling a gap in r²SCAN+rVV10 is usually too narrow, so it needn't be nearer the real one than the gap without."], "caution": "Some of these results are doubtful; see the notes after them.", "values": {"host_band_gap_eV": 1.01, "stable_charges": [0, -1, -2], "transition_levels": [{"charges": "0/-1", "above_valence_band_eV": 0.01, "below_conduction_band_eV": 1.0, "kind": "shallow acceptor"}, {"charges": "-1/-2", "above_valence_band_eV": 0.06, "below_conduction_band_eV": 0.96, "kind": "shallow acceptor"}], "formation_energy_with_fermi_level_at_valence_band_top_eV": {"0": 1.41, "-1": 1.42, "-2": 1.48}, "formation_energy_with_fermi_level_in_mid_gap_eV": 0.47, "growth_for_these_energies": {"favours_the_defect": "most", "chemical_potentials_from_elements_at_0_K_eV": {"Ba": -4.17}, "in_equilibrium_with": ["solid BaCuScSe₃ from OQMD", "solid BaCuScTe₃ from OQMD", "solid BaTe₂ from the Materials Project", "solid Cu₅Te₄ from our own calculations", "solid BaSc₂Se₄ (structure by analogy)"]}, "opposite_growth": {"chemical_potentials_from_elements_at_0_K_eV": {"Ba": -3.99}, "in_equilibrium_with": ["elemental Cu", "solid BaCuScSe₃ from OQMD", "solid BaCuScTe₃ from OQMD", "solid BaSc₂Se₄ (structure by analogy)", "solid BaTe from the Materials Project"], "adds_to_formation_energy_eV": 0.18}}, "structure": {"cell": {"a": 4.225, "b": 14.522, "c": 10.556}, "sites": [["Ba", "4c", 0, 0.2656, 0.25], ["Cu", "4c", 0, 0.5277, 0.25], ["Sc", "4a", 0, 0, 0], ["Te", "8f", 0, 0.3652, 0.5535], ["Se", "4c", 0, 0.9393, 0.25]], "relaxed_in": "r²SCAN+rVV10", "starting_structure": "a calculated one from the Open Quantum Materials Database"}, "ground_state": {"method": "r²SCAN+rVV10", "program": "our DFT code", "energy_above_hull_meV_per_atom": 4, "magnetic_order": "none"}, "notes_on_the_results": {"notes": ["Aligned by the mean electrostatic potential, HSE06's valence-band top lies 0.36 eV below r²SCAN+rVV10's, and its conduction-band bottom 0.14 eV above r²SCAN+rVV10's, whose gap is 0.51 eV with the supercell's settings. These values leave out spin–orbit coupling, which narrows the ground state's gap by 0.14 eV. Unless it is said below, a deep level stays put while those edges move, so its depth changes by that edge's shift.", "The level (0/−1) is shallow: no deeper state of its hole was found by a search that began in PBEsol, and a hydrogen-like model with a calculated band mass of 0.4 free-electron masses binds it by roughly 0.015 eV. The level (−1/−2) is shallow: no deeper state of its hole was found by a search that began in PBEsol, and a hydrogen-like model with a calculated band mass of 0.4 free-electron masses binds it by roughly 0.058 eV.", "At a charge of −2, its 2 nearest Se (at first 3.29 Å away) move by under 0.05 Å on average, its 6 nearest Te (at first 3.52 Å away) move about 0.05 Å inwards, and its nearest Cu (at first 3.81 Å away) moves about 0.05 Å outwards.", "At a charge of 0 it or the atoms near it can rearrange, but the best such structure that was found misses being stable by 0.44 eV where it comes nearest: one Se atom nearby moves 1.2 Å towards the site, and then has 1 Cu at 2.40 Å, 1 Te at 2.67 Å, 1 Sc at 2.70 Å and 1 Ba at 3.36 Å.", "These energies put the crystal 4 meV per atom above its competing phases of other formulas, which is within the functional's error, so it is taken as level with them, which narrows the chemical potentials' range or fixes them.", "With the Fermi level at the valence-band top, the formation energy is 3.30 eV at a charge of +2 and 2.82 eV at +1. By these runs those charges are never stable, and in a larger cell the defect may not keep them.", "With the Fermi level less than 0.27 eV below the conduction-band bottom its energy is below zero, so it would form until it had pushed the Fermi level back."], "on_the_method": {"known_error": "This sort of defect wasn't checked systematically, but donors' levels deeper than 0.1 eV were 0.4 eV from measured ones on average, and anion vacancies' 0.6 eV; formation energies were 0.5 eV off for Schottky and Frenkel pairs, nearly all in halides, and a like calculation of neutral oxygen vacancies was 0.8 eV off."}}, "run_times": {"this_property": ["Our DFT code, r²SCAN single point, 2 runs (12 atoms): 16 s (48 k-points) and 30 s (144 k-points) on 4 vCPUs (AMD EPYC).", "Our DFT code, r²SCAN single point with band energies (12 atoms, 96 k-points, bands at 99 k-points): 16 s on 16 vCPUs (AMD EPYC).", "Our DFT code, r²SCAN single point with band energies (12 atoms, 96 k-points, bands at 8 k-points): 22 s on 4 vCPUs (AMD EPYC).", "Our DFT code, HSE06 single point with band energies (12 atoms, 81 k-points, bands at 1 k-point): 3.4 min on 16 vCPUs (AMD EPYC).", "Our DFT code, HSE06 single point (12 atoms, 81 k-points): 3.7 min on 16 vCPUs (AMD EPYC).", "Our DFT code, r²SCAN single point with band energies (12 atoms, 81 k-points, bands at 4 k-points): 14 s on 4 vCPUs (Intel Xeon).", "Our DFT code, r²SCAN DFPT Γ-point phonons, permittivity and Born charges with their ground state (12 atoms, 96 k-points, 324-point k-mesh for the density and further k-points of its own for the field's response): 3.1 min on 16 vCPUs (AMD EPYC).", "pydefect, finite-size charge corrections, 15 runs: 2 to 3 s each on 4 vCPUs (AMD EPYC), summing to 32 s.", "Its runs, timed or not, include those on the perfect crystal, and any on an element, but not those behind its hull of competing phases."]}}